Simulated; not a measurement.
{"formula": "C7H12O10SZn", "space_group": "Cc", "property": "orbital make-up of the electronic states", "method": {"name": "r²SCAN+rVV10, with Löwdin's projections of the states", "program": "our DFT code", "known_error": "In our tests on 61 crystals, our DFT code and VASP agreed within 0.05 eV on a centre and 1 point on a share nine times in ten, but another choice of orbitals often changes a share by 10 to 60% of itself, and typically moves a centre by 0.1 eV, or by 0.3 for an early metal's d and 0.7 for a metal's p."}, "notes": ["Our DFT code projects the states on free atoms' orbitals, made orthogonal by Löwdin's method, and our own script averages over energy, so counts and shares are approximate.", "A shell's centre is the mean energy of the middle 80% of its filled states, over all its element's atoms, and its marks are the means around their 10% and 90% points. Its count includes its share of the bonds, so a formally empty shell has one too.", "In our tests against measurement (in arXiv:1505.05245 and arXiv:2007.11150), r²SCAN put the d states of Zn and Cd 1.6 to 3.2 eV too high.", "Energies are from the valence-band top, and states are counted down to −12 eV, or −17 for Zn 3d. A shell may have gaps between its marks, so its centre is a mean and needn't be a level. Weight in a distant band can pull a mark far out, and the centre too.", "The shares of the highest filled and the lowest empty state are means over any states that are degenerate with them. Those within 0.3 eV can differ, since a flatter band nearby can outweigh that state.", "The rest of the states lies in shells that aren't named, such as most elements' outer s, or in no orbital, as between the atoms. Most metals' empty p shells aren't projected on, so their neighbours' counts and shares take in part of that weight.", "The remaining notes are on the crystal's structure and ground state.", "The gap in r²SCAN+rVV10 is typically 20 to 30% too narrow, by our tests."], "caution": "Some of these results are doubtful; see the notes after them.", "structure": {"cell": {"a": 10.362, "b": 16.147, "c": 6.982, "beta": 94.62}, "sites": [["Zn", "4a", -0.0032, 0.1059, -0.0024], ["H", "4a", 0.0701, 0.392, 0.0202], ["H", "4a", 0.1013, 0.2476, 0.1181], ["H", "4a", 0.1018, 0.2501, 0.8906], ["H", "4a", 0.1604, 0.4686, 0.5793], ["H", "4a", 0.2544, 0.1365, 0.3063], ["H", "4a", 0.2805, 0.3306, 0.3217], ["H", "4a", 0.2949, 0.1383, 0.8708], ["H", "4a", 0.2904, 0.3446, 0.7], ["H", "4a", 0.3916, 0.4561, 0.8938], ["H", "4a", 0.3964, 0.3103, 0.2004], ["H", "4a", 0.4164, 0.3214, 0.8214], ["H", "4a", 0.4571, 0.4608, 0.1028], ["C", "4a", 0.0113, 0.4462, 0.9866], ["C", "4a", 0.0609, 0.4756, 0.5201], ["C", "4a", 0.1706, 0.0022, 0.2787], ["C", "4a", 0.3049, 0.0059, 0.8651], ["C", "4a", 0.3562, 0.0848, 0.9015], ["C", "4a", 0.3839, 0.0644, 0.4063], ["C", "4a", 0.4829, 0.0938, 0.976], ["O", "4a", 0.0975, 0.0607, 0.7649], ["O", "4a", 0.102, 0.2137, 0.0023], ["O", "4a", 0.1293, 0.2927, 0.3434], ["O", "4a", 0.133, 0.309, 0.6883], ["O", "4a", 0.1346, 0.0737, 0.2183], ["O", "4a", 0.3421, 0.1416, 0.3735], ["O", "4a", 0.3642, 0.3516, 0.2872], ["O", "4a", 0.3805, 0.3626, 0.7281], ["O", "4a", 0.4034, 0.4924, 0.006], ["O", "4a", 0.4448, 0.2523, 0.0081], ["S", "4a", 0.051, 0.3075, 0.5068]], "relaxed_in": "r²SCAN+rVV10", "starting_structure": "a measured one from the Crystallography Open Database"}, "values": {"filled_shells": {"Zn 3d": {"electrons_per_atom": 10.0, "centre_eV": -4.29, "lower_mark_eV": -5.9, "upper_mark_eV": -2.3}, "H 1s": {"electrons_per_atom": 0.4, "centre_eV": -7.03, "lower_mark_eV": -9.5, "upper_mark_eV": -3.7}, "C 2p": {"electrons_per_atom": 2.7, "centre_eV": -4.93, "lower_mark_eV": -9.9, "upper_mark_eV": -0.7}, "O 2p": {"electrons_per_atom": 4.9, "centre_eV": -4.22, "lower_mark_eV": -8.2, "upper_mark_eV": -1.4}, "S 3p": {"electrons_per_atom": 1.5, "centre_eV": -7.23, "lower_mark_eV": -10.2, "upper_mark_eV": -4.6}}, "shares_within_0.3_eV_of_the_valence_band_top_percent": {"C 2p": 67, "O 2p": 32, "the rest": 1}, "shares_within_0.3_eV_of_the_conduction_band_bottom_percent": {"C 2p": 76, "O 2p": 18, "the rest": 5}, "shares_of_the_highest_filled_state_percent": {"C 2p": 74, "O 2p": 24, "the rest": 1}, "shares_of_the_lowest_empty_state_percent": {"C 2p": 73, "O 2p": 20, "H 1s": 1, "the rest": 6}}, "ground_state": {"method": "r²SCAN+rVV10", "program": "our DFT code", "energy_above_hull_meV_per_atom": 108, "magnetic_order": "none"}, "notes_on_the_results": {"notes": ["What a shell has below the lowest energy that is counted, as in the 2s bands of N, O and F, is left out, so its count can be short. That limit may run through a band here, so the marks and centres of S 3p may depend on it."]}, "run_times": {"this_property": ["Our DFT code, r²SCAN+rVV10 single point with density of states (62 atoms, 36 k-points, 392-point k-mesh for the density of states): 3.8 min on 16 vCPUs (AMD EPYC)."]}}